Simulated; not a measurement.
{"formula": "CoS", "space_group": "P6_3/mmc", "property": "plasma frequency and Fermi velocity", "method": {"name": "r²SCAN", "program": "The DFT code and BoltzTraP2 26.3.1", "known_error": "In our tests on 28 metals, its plasma frequencies missed the measured ones by 13% in the median and were mostly too high, most of all in the magnets Fe and FeSn, at 1.7 and 2.6 times the measured."}, "notes": ["BoltzTraP2 interpolated the bands from 2128 irreducible k-points. The sums over the Fermi surface are at 300 K, without spin–orbit coupling, averaged over magnetic domains. The plasma frequency is Drude's, unscreened. All electrons are taken to have one mean free path λ, which isn't calculated. Correlations that make electrons heavier are left out.", "These are the figures of the magnetic order that is given, and can change much with that order.", "The remaining notes are on the crystal's structure and ground state.", "A real form can lie above another if it is made at high pressure or temperature. DFT can also misrank two forms, as r²SCAN puts rutile above anatase, and hcp Co above bcc.", "A non-collinear magnetic order, of which none was calculated, may be lower.", "Without a U, r²SCAN can turn an insulating sulfide or selenide with moments into a metal, as r²SCAN did GaV₄S₈ in our tests, though most such metals had no gap in HSE06 either.", "r²SCAN can give a metal moments that are too large, or that the real one lacks, and can choose the wrong order."], "caution": "The crystal's structure or ground state is in some doubt; see the notes after the results.", "structure": {"cell": {"a": 3.419, "c": 5.168}, "sites": [["Co", "2a", 0, 0, 0], ["S", "2c", "1/3", "2/3", 0.25]], "relaxed_in": "r²SCAN", "starting_structure": "a calculated one from the Materials Project"}, "values": {"plasma_frequency_eV": 2.67, "rms_fermi_velocity_1e5_m_per_s": 2.67, "resistivity_times_mean_free_path_1e-16_ohm_m2": 19.7, "lowest_plasma_frequency_eV": 2.17, "highest_plasma_frequency_eV": 3.47, "resistivity_times_mean_free_path_along_best_axis_1e-16_ohm_m2": 12.4, "resistivity_times_mean_free_path_along_worst_axis_1e-16_ohm_m2": 28.0}, "ground_state": {"method": "r²SCAN", "program": "dft", "energy_above_hull_meV_per_atom": 139, "magnetic_order": "antiferromagnetic"}, "notes_on_the_results": {"notes": ["The plasma frequency is 2.17 eV in the ab plane and 3.47 along c, with a root mean square of 2.67.", "The resistivity times λ is 28.0 × 10⁻¹⁶ Ω m² in the ab plane and 12.4 along c, with a harmonic mean of 19.7.", "The remaining notes are on the crystal's structure and ground state.", "The crystal lies 139 meV per atom above another structure of this formula, one from our own calculations in space group F-43m.", "In its magnetic order, a distortion strains the crystal by up to 0.2% and shifts atoms by up to 0.02 Å, which is averaged out in the structure that is given."]}, "run_times": {"this_property": ["r²SCAN single point with band energies, 9 runs (8 atoms, 840 k-points, spin-polarised): from 9 s (bands at 132 k-points) to 19 s (bands at 822 k-points) on 16 vCPUs (AMD EPYC), summing to 2.3 min.", "BoltzTraP2, band interpolation and Boltzmann transport, 4 runs (8 atoms, 12 bands): from 5 s (132 irreducible k-points) to 30 s (2,128 irreducible k-points) on 4 vCPUs (AMD EPYC), summing to 47 s.", "Together these used 40 vCPU-minutes."]}}